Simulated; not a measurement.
{"formula": "C12H12CdO6", "space_group": "C222_1", "property": "band gap under pressure", "method": {"name": "r²SCAN+rVV10, from cells of slightly less and more volume with the shape and atoms relaxed, at 0 K", "program": "dft", "known_error": "In our tests of r²SCAN on nine mostly stiff crystals without moments, the gap's dE/d ln V was on average 1.0 eV from the measured one and its dE/dP 7 meV per GPa, though a soft crystal's error per GPa can be many times that."}, "notes": ["Its molecules, chains or layers are only weakly bound to one another, so the modulus, and any slope per GPa, is rough.", "The remaining notes are on the crystal's structure and ground state.", "The gap in r²SCAN+rVV10 is typically 20 to 30% too narrow, by our tests."], "structure": {"cell": {"a": 5.301, "b": 11.944, "c": 18.609}, "sites": [["Cd", "4a", 0.0508, 0, 0], ["H", "4b", 0, 0.5374, 0.25], ["H", "4b", 0, 0.951, 0.25], ["H", "8c", 0.0661, 0.2276, 0.1241], ["H", "8c", 0.0055, 0.4299, 0.5696], ["H", "8c", 0.1406, 0.3141, 0.5462], ["H", "8c", 0.1751, 0.4549, 0.3406], ["H", "8c", 0.2115, 0.1379, 0.3294], ["C", "4b", 0, 0.628, 0.25], ["C", "4b", 0, 0.8599, 0.25], ["C", "8c", 0.0377, 0.3174, 0.1242], ["C", "8c", 0.1649, 0.3147, 0.7945], ["C", "8c", 0.1684, 0.1974, 0.7948], ["C", "8c", 0.1528, 0.3644, 0.339], ["C", "8c", 0.2245, 0.3803, 0.0826], ["O", "8c", 0.1259, 0.173, 0.5418], ["O", "8c", 0.1667, 0.3948, 0.5562], ["O", "8c", 0.2416, 0.4867, 0.0877]], "relaxed_in": "r²SCAN+rVV10", "starting_structure": "a measured one from the Crystallography Open Database"}, "values": {"gap_slope_with_pressure_meV_per_GPa": -172, "gap_slope_with_log_volume_eV": 2.62, "least_direct_gap_slope_with_log_volume_eV": 2.49, "hydrostatic_bulk_modulus_GPa": 15.3}, "ground_state": {"method": "r²SCAN+rVV10", "program": "dft", "energy_above_hull_meV_per_atom": 153, "band_gap_eV": 2.6, "magnetic_order": "none"}, "notes_on_the_results": {"notes": ["With 2% less and more volume (steps of 0.02 in ln V), and the shape and atoms relaxed, the pressure changes by +0.33 and −0.28 GPa, which is a bulk modulus of 15.3 GPa. Each 1% of volume changes a by 0.21%, b by 0.02% and c by 0.77%.", "The r²SCAN+rVV10 gap changes by −54 meV when squeezed and by +51 meV when stretched, so dE/d ln V is 2.62 eV and dE/dP is −172.0 meV per GPa.", "The least direct gap changes by −52 meV when squeezed and by +47 meV when stretched, so its dE/d ln V is 2.49 eV and its dE/dP is −163.2 meV per GPa.", "The remaining notes are on the crystal's structure and ground state.", "Its volume ends 6% smaller than in the measured structure from which it began. The calculation leaves out thermal and zero-point expansion."]}, "run_times": {"this_property": ["r²SCAN+rVV10 relaxation in a fixed cell, 6 runs (62 atoms, 96 k-points): from 24 s (1 step) to 6.4 min (9 steps) on 16 vCPUs, summing to 18 min.", "r²SCAN+rVV10 single point with band energies, 3 runs (62 atoms, 24 k-points, bands at 34 k-points): 30 to 50 s each on 16 vCPUs (Intel Xeon), summing to 2.1 min.", "Together these used 5.4 vCPU-hours."]}}